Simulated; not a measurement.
{"step": "Ru(C2H5)Cp(CO)2* → RuCp(CO)2* + C2H5*", "abbreviations": {"Cp": "cyclopentadienyl, C5H5"}, "face": "Ru(0001)", "about": "Part of a network of reactions for the thermal atomic layer deposition of Ru on itself. The slab was cut from the crystal at rev-vdW-DF2's lattice (a = 2.711, c = 4.276 Å), and is 6.4 Å thick, with its lowest 50% of atoms held. In rev-vdW-DF2's tests of this slab with Cl, CO and an adatom, a finer k-mesh than the energies' moved an energy of adsorption by up to 0.01 eV (0.5%), a wider cell (where the site was the same) by 0.01 eV (0.6%), and more held layers by 0.07 eV (3.3%), where the percentages are of those energies' mean size.", "method": "Plane-wave PAW DFT in our DFT code. rev-vdW-DF2 made the structures and vibrations, from starts that learned potentials proposed, and r²SCAN+rVV10, optB88-vdW and RPBE are single points on those structures. optB88-vdW is close kin to rev-vdW-DF2, so their agreement shows little, and RPBE has no dispersion, so it binds large fragments too weakly. A star marks what is adsorbed. Each fragment is alone in its cell on a clean face, where a film that grows is crowded and rough. Energies are electronic, with no zero-point energy unless they say so. The slab is Ru100, with its lowest 50 atoms held, in a cell of 1.59 nm² by 25 Å, with a dipole correction. Its k-mesh is 2×2 shifted for structures and 3×3 shifted for energies, which are extrapolated from a Gaussian smearing of 0.2 eV. Each energy had a search for lower electronic states. rev-vdW-DF2's also tested for a magnet, and the other methods have spin only where it found one. Wavenumbers are with the slab held still, so by the reduced mass the stretch of a bond to one of its atoms is too low, by up to about half where that atom is much the lighter. Reactants and products are each at their lowest found, and apart, from runs that aren't among those timed here. For a metal complex that any cycle doses, a whole silane, H2, O2, O3 and N2O, that is only among the forms in which it lands from the gas. Free molecules and solids were relaxed in rev-vdW-DF2 too, in cells and meshes of their own, and each method has one cutoff for them and the slab. Atoms count as bonded within 1.22 times the sum of their covalent radii plus 0.1 Å, and hollows of different stacking aren't told apart.", "search": "The learned potential PET-MAD began 18 scans and 40 guesses with the bonds half made, and refined the lowest, which it also tried at 24 other places. Another learned potential climbed from 32 copies of the lowest tops. DFT tried 3 of the lowest paths, and a lower one may exist. Moves between sites and conformers are taken to be faster than the step. One calculator jumped between all these structures, which is the likely cause of any warning on its trajectory's energy.", "known_errors": ["Against 15 barriers of small molecules on Ru, Rh, Ir and NiAl, derived from measurements (three are those of functionals that match molecular beams, one of them RPBE), the mean absolute error was 0.41 eV (46% of the mean size) in rev-vdW-DF2, 0.50 (55%) in r²SCAN+rVV10, 0.35 (39%) in optB88-vdW and 0.16 (18%) in RPBE. On average rev-vdW-DF2 put the 7 from the gas 0.56 eV (77%) too low, the 5 splittings on the surface 0.29 eV (31%) too low and the 3 recombinations 0.28 eV (22%) too high. In rev-vdW-DF2, 29 differences between them of over 0.2 eV (0.87 on average) were 58% off, and 86% had the right sign. So rev-vdW-DF2 missed our pass mark (0.2 eV and 25%, with differences under 50% off and 85% right in sign). RPBE met it. Trends between faces are barely tested. No measured case had a halogen, a precursor or a large ligand, or was on Mo or a silicide.", "In all 26 whole reactions that were checked against tabulated enthalpies (of metal halides, carbonyls and RuO₄), all four methods put the way from the gaseous precursor to the film too far uphill, by a mean 1.6 to 1.9 eV a molecule (47% to 57% of the mean size). Their spread doesn't show this error, and how it's shared among the steps is unknown.", "A random 162 steps were searched again on PET-MAD alone, about three times as hard and from another seed. In rev-vdW-DF2 its top was over 0.1 eV lower (about 14% of a typical barrier) in 24, and that much higher in 11. Only 10 of the lower ones were converged saddles that lead to the products, and those were at most 0.5 eV lower.", "As a test of the program alone, VASP made r²SCAN+rVV10 single points on the same structures for 1099 steps of smaller fragments without spin. Its barriers differed from our DFT code's by a mean 0.004 eV (0.6% of their mean size), and by at most 0.03."], "outcome": "The top is a saddle that was converged on DFT's forces, with a negative curvature along its mode. DFT relaxations from its two sides gave the structures before and after it. Those could stop at 0.05 eV/Å, so either may be a shelf and no true minimum.", "top_above_the_reactants_eV": {"rev-vdW-DF2": 0.44, "r²SCAN+rVV10": 0.4, "optB88-vdW": 0.49, "RPBE": 0.65, "range": "0.25 eV, 51% of their mean size (0.09 eV without RPBE)"}, "top_above_the_free_molecule_eV": {"rev-vdW-DF2": -2.37, "r²SCAN+rVV10": -2.91, "optB88-vdW": -2.15, "RPBE": 0.31, "range": "3.22 eV, 166% of their mean size (0.76 eV without RPBE)", "signs": "differ, but only by RPBE's"}, "reaction_energy_eV": {"rev-vdW-DF2": -1.15, "r²SCAN+rVV10": -1.28, "optB88-vdW": -1.01, "RPBE": -1.17, "range": "0.27 eV, 23% of their mean size (0.27 eV without RPBE)", "signs": "agree"}, "rates": {"about": "By transition-state theory, at kT/h over the highest in free energy of the top and the two sides, with no tunnelling, diffusion or count of equivalent paths. Where two fragments meet, a constant is per site, and is to be multiplied by both coverages. The adsorbate's atoms vibrate harmonically on a rigid slab, with imaginary modes and those under 50 cm⁻¹ raised to that, which understates the entropy of what is loosely bound.", "°C": [200, 300, 400], "forward": {"rev-vdW-DF2_zero_point_change_to_the_top_eV": -0.12, "rev-vdW-DF2_prefactor_over_the_top_at_300_°C_per_s": "6.1e+12", "log10_rate_constant_per_s": {"rev-vdW-DF2": [9.4, 10.0, 10.5], "r²SCAN+rVV10": [9.8, 10.3, 10.8], "optB88-vdW": [8.8, 9.6, 10.1], "RPBE": [7.1, 8.1, 8.9], "range": [2.7, 2.2, 1.9], "range_without_RPBE": [1.0, 0.7, 0.7]}}, "backward": {"rev-vdW-DF2_zero_point_change_to_the_top_eV": -0.03, "rev-vdW-DF2_prefactor_over_the_top_at_300_°C_per_s": "2.4e+12", "log10_rate_constant_per_s": {"rev-vdW-DF2": [-4.3, -1.4, 0.7], "r²SCAN+rVV10": [-5.3, -2.2, 0.0], "optB88-vdW": [-3.4, -0.6, 1.4], "RPBE": [-6.7, -3.4, -1.0], "range": [3.3, 2.8, 2.4], "range_without_RPBE": [1.9, 1.6, 1.4]}}, "from_the_gas": {"about": "Of an ideal gas that is trapped at every collision, and then either leaves or takes this step, on 15 sites a nm².", "collisions_per_site_and_s_at_10_Pa": [5100.0, 4600.0, 4300.0], "log10_chance_per_collision": {"rev-vdW-DF2": [0.0, 0.0, 0.0], "r²SCAN+rVV10": [0.0, 0.0, 0.0], "optB88-vdW": [0.0, 0.0, 0.0], "RPBE": [-8.9, -8.5, -8.1], "range": [8.9, 8.5, 8.1], "range_without_RPBE": [0.0, 0.0, 0.0]}}}, "in_rev-vdW-DF2": {"apart": {"Ru(C2H5)Cp(CO)2*": "Ru to 3 Ru; C to 3 Ru (×2); O to 1 Ru (×2)", "RuCp(CO)2*": "Ru to 3 Ru; C to 3 Ru (×2); O to 1 Ru (×2)", "C2H5*": "C to 3 Ru; H to 1 Ru (×2)"}, "along_the_path": {"before": {"eV_against_the_top_on_the_structures_mesh": -0.44, "parting_Ru1–C2_Å": 2.25, "bonded": "Ru to 3 Ru; C to 3 Ru (×2); O to 1 Ru (×2)"}, "top": {"eV_against_the_top_on_the_structures_mesh": 0.0, "parting_Ru1–C2_Å": 2.49, "bonded": "Ru to 3 Ru; C to 1 Ru; H to 1 Ru; C to 3 Ru; O to 1 Ru (×2); C to 2 Ru"}, "after": {"eV_against_the_top_on_the_structures_mesh": -1.43, "parting_Ru1–C2_Å": 3.7, "bonded": "Ru to 3 Ru; C to 2 Ru; H to 1 Ru (×2); C to 3 Ru (×2); O to 1 Ru (×2)"}}, "at_the_top": {"bonds_to_the_slab_Å": {"Ru1–Ru(s)": [2.74, 2.77, 2.84], "C2–Ru(s)": [2.33], "H4–Ru(s)": [2.01], "C19–Ru(s)": [2.07, 2.16, 2.21], "O20–Ru(s)": [2.13], "C21–Ru(s)": [1.97, 2.27], "O22–Ru(s)": [2.26]}, "own_bonds_Å": {"Ru1–C2": 2.49, "C2–H4": 1.16, "C2–C5": 1.51, "Ru1–C9": 2.27, "Ru1–C11": 2.26, "C9–C11": 1.42, "Ru1–C13": 2.23, "C11–C13": 1.43, "Ru1–C15": 2.23, "C13–C15": 1.43, "Ru1–C17": 2.24, "C9–C17": 1.43, "C15–C17": 1.43, "Ru1–C19": 2.03, "C19–O20": 1.27, "Ru1–C21": 2.06, "C21–O22": 1.25}, "bader_charge_e": -0.93, "bader_charges_e": {"Ru1": 0.65, "C2": -0.23, "C5": 0.03, "C9": -0.09, "C11": -0.08, "C13": -0.09, "C15": -0.09, "C17": -0.1, "C19": 0.3, "O20": -1.05, "C21": 0.44, "O22": -1.09}, "work_function_eV": {"clean": 5.29, "with_it": 4.3}, "d_band_centre_of_the_bonded_atoms_when_clean_eV": -1.46, "largest_move_of_a_slab_atom_Å": 0.27, "wavenumbers_cm-1": "304i 35 59 69 78 106 131 140 150 164 185 193 245 272 298 321 327 333 335 351 374 405 424 471 513 562 568 581 776 805 808 812 831 833 893 904 925 990 997 999 1043 1045 1056 1104 1141 1246 1295 1310 1335 1343 1354 1377 1403 1405 1409 1439 2234 2788 2940 2999 3009 3124 3133 3139 3148 3155", "structure_Å": "Ru1 0.00 0.00 2.41; C2 -2.29 0.98 2.43; H3 -2.44 0.17 3.15; H4 -3.21 0.75 1.77; C5 -2.45 2.35 3.05; H6 -2.42 3.18 2.31; H7 -3.42 2.42 3.57; H8 -1.64 2.58 3.77; C9 0.23 -1.36 4.21; H10 -0.35 -2.28 4.32; C11 -0.15 -0.07 4.67; H12 -1.07 0.17 5.20; C13 0.87 0.86 4.28; H14 0.87 1.93 4.47; C15 1.89 0.13 3.59; H16 2.80 0.54 3.17; C17 1.49 -1.25 3.53; H18 2.04 -2.05 3.06; C19 0.19 1.80 1.50; O20 0.24 2.94 2.07; C21 -1.24 -1.45 1.64; O22 -2.26 -1.97 2.15; Ru(s) -1.43 0.93 0.26; Ru(s) -0.03 -1.53 0.10; Ru(s) 1.37 0.87 0.08; Ru(s) -4.15 0.91 0.00; Ru(s) -0.04 3.33 -0.01; Ru(s) -2.82 -1.52 0.01"}}, "notes": ["Whatever has over nine atoms other than H is in a wider cell than the rest. Each energy is taken against its own cell's clean slab."], "run_times": ["a search for a fragment's poses with the learned potential PET-MAD (122 atoms): 853 s on 16 vCPUs (AMD EPYC).", "a search for a step's saddles with the learned potential PET-MAD (122 atoms): 1,216 s on 16 vCPUs (AMD EPYC).", "rev-vdW-DF2 search for a saddle and its ends in our DFT code, with the learned potential PET-MAD choosing the steps, 2 runs (122 atoms): 1,458 to 1,830 s each on 16 vCPUs (AMD EPYC).", "rev-vdW-DF2 relaxation of a slab in our DFT code (100 atoms): 82 s on 16 vCPUs (AMD EPYC).", "rev-vdW-DF2 single point on a slab in our DFT code, with a search for lower electronic states, 3 runs (100 to 122 atoms): 47 to 1,054 s each on 16 vCPUs (AMD EPYC).", "r²SCAN+rVV10 single point on a slab in our DFT code, with a search for lower electronic states, 2 runs (100 to 122 atoms): 266 to 301 s each on 16 vCPUs (AMD EPYC).", "optB88-vdW single point on a slab in our DFT code, with a search for lower electronic states, 2 runs (100 to 122 atoms): 78 to 160 s each on 16 vCPUs (AMD EPYC).", "RPBE single point on a slab in our DFT code, with a search for lower electronic states, 2 runs (100 to 122 atoms): 54 to 78 s each on 16 vCPUs (AMD EPYC).", "searches for saddles and their ends with a learned potential, and not DFT (122 atoms): 25 s on one shared H100.", "rev-vdW-DF2 force constants of an adsorbate by finite differences in our DFT code, 4 runs (122 atoms): 1,014 to 1,254 s each on 16 vCPUs (AMD EPYC)."]}